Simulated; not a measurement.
{"material": "amorphous SiO₂/largely crystalline HfO₂ with an oxide layer of 75% Mg and 25% Sr", "family": "dipole layers between amorphous silica and largely crystalline hafnia", "design": {"dopant": "Sr", "codopant": "Mg", "share": 75}, "added_cations_1e14_per_cm2": {"Mg": 5.44, "Sr": 1.81}, "method": "Learned potentials made this structure. NEP89 quenched the two films, and PET-MAD relaxed them, and then, with every mass set to 25 u, melted the middle of the stack at 5000 K, held it at 3200 K for 4.5 ps, cooled it to 1400 K in 9 ps and then to 100 K, and relaxed it. r²SCAN at 500 eV (PAW, Γ point, dipole correction) then relaxed it for up to 12 steps, towards 0.12 eV/Å. Atoms tagged 0 stayed where the potentials put them, and those tagged 2 moved as one body. The undoped stacks' and crystalline oxides' values were calculated beforehand in the DFT code, with the same PAW files. A threshold shift is the vacuum step of a blank, which is the same stack with a layer of HfO₂, less this stack's.", "check_against_measurements": "This method missed its check: for six elements, differences between mean shifts were 0.32 V off, where 0.25 was allowed and predicting no change gives 0.44. That supports a large change's direction, and not its size. The other quantities are unchecked. Measured with Sr alone, in other stacks: the most negative of five caps of unknown dose (Kirsch et al., Applied Physics Letters, 2008), whose shifts were 0.25 to 0.6 V in size (Sivasubramani et al., VLSI Symposium 2007).", "limits": "There is no silicon channel, gate metal or fixed charge, and the layer was put at the interface by hand. The potentials have no explicit long-range electrostatics. PET-MAD's energies favour large dipoles more than r²SCAN's do, so it probably exaggerates differences between layers. The slab's free faces can set its gap. The melt's height is fixed by an assumed volume for each oxide, which the added thickness mostly repeats.", "note": "This is one small glass. Its step scatters from glass to glass by 0.6 to 1.2 V, depending on the layer, so only the mean of many is a prediction. A state's shares are as the DFT code divides it among the atoms, and another division would give other shares.", "zero_of_the_shifts": "The blank only adds HfO₂ to HfO₂, which should shift nothing, yet its vacuum step lies 0.26 ± 0.05 V from that of the stack with no layer, for an unknown cause. So the zero of these shifts is unsure by about that much, and those from the blank were mostly more negative than the measured ones.", "threshold_shift_of_all_cells_V": {"mean": -0.595, "standard_error": 0.08, "cells": 128, "mean_from_the_stack_with_no_layer": -0.33}, "r2SCAN": {"vacuum_step_hafnia_less_silica_eV": -1.508, "slab_gap_eV": 3.669, "highest_filled_state_shares": {"O": 0.94, "Si": 0.05, "Hf": 0.0, "Sr": 0.0, "Mg": 0.01}, "lowest_empty_state_shares": {"O": 0.57, "Si": 0.05, "Hf": 0.26, "Sr": 0.09, "Mg": 0.04}, "threshold_shift_V": -0.416, "largest_force_left_eV_per_angstrom": 0.078, "dopants": {"Mg": {"effective_coordination_number": 4.19, "oxygen_bond_angstrom": 2.024, "share_of_its_oxygens_on_Si": 0.71, "share_of_its_oxygens_on_Hf": 0.48}, "Sr": {"effective_coordination_number": 5.46, "oxygen_bond_angstrom": 2.589, "share_of_its_oxygens_on_Si": 0.75, "share_of_its_oxygens_on_Hf": 0.5}}, "Si_O_Si_bridges": 39, "oxygens_on_one_Si": 18, "O_O_bonds": 0}, "structure_from_the_learned_potentials": {"cell_angstrom": [10.5, 10.5, 28.0], "elements": "O O O O O Si O Si O O O O Si O Si O Si O Si O O O O Si O Si Si Si O Si O O O Si O Si Si O Si Si O O Si O O Si O Si O O O O O O O Si Si O O O O Si O O O O O O Si O O Si O O O O Hf O Hf Hf Hf Hf O O O O O O O Hf O O O O O O Hf O Hf Hf O O O O O O Hf O O O O Hf O Hf O O O Hf O Hf O O O O Hf O O O O O Hf Hf Hf O O Hf Hf O O Hf O Hf Hf Hf Sr O Mg O Mg Mg O Mg O Mg Sr Mg O O O O", "tags": "1110100010101001100111111110100100011111110100100011001110100000010000101121112222212122212111212212111121221121212122222211221222121111121121121111111111111111", "positions_angstrom": [[6.695, 9.57, 9.14], [2.616, 7.602, 9.627], [4.046, 4.675, 9.631], [7.817, 4.798, 7.846], [8.809, 2.936, 11.296], [1.522, 1.25, 6.095], [5.402, 3.393, 7.589], [4.64, 0.647, 6.226], [7.749, 10.5, 12.445], [2.52, 8.545, 5.275], [6.683, 1.629, 9.919], [1.077, 5.396, 6.576], [5.822, 0.468, 9.25], [9.558, 6.74, 7.807], [8.636, 4.002, 6.69], [9.523, 1.016, 9.143], [2.459, 7.682, 11.223], [3.071, 0.876, 5.981], [10.462, 2.067, 8.448], [5.702, 4.831, 11.636], [2.986, 9.189, 11.759], [7.512, 6.885, 9.355], [8.62, 4.486, 14.727], [10.051, 3.779, 10.67], [2.388, 1.414, 11.493], [10.051, 8.714, 11.583], [8.786, 5.447, 16.043], [1.106, 8.886, 5.992], [9.0, 8.774, 10.316], [4.436, 5.568, 5.594], [0.708, 10.421, 5.532], [0.525, 3.104, 9.565], [4.964, 9.688, 5.592], [10.241, 6.297, 6.388], [1.336, 2.779, 5.489], [8.157, 9.334, 13.477], [4.139, 4.982, 11.234], [4.744, 0.211, 10.616], [5.436, 1.836, 14.179], [3.096, 0.093, 10.84], [3.395, 6.422, 11.704], [9.385, 5.173, 10.067], [2.011, 4.146, 6.122], [10.432, 10.211, 11.998], [1.316, 8.785, 7.619], [4.153, 4.334, 8.073], [4.213, 2.869, 14.312], [5.995, 3.208, 6.064], [0.04, 7.7, 5.61], [4.352, 5.691, 7.214], [0.729, 3.995, 11.77], [0.846, 7.692, 11.544], [7.597, 3.036, 5.959], [9.241, 5.176, 5.72], [2.633, 10.188, 9.344], [1.947, 2.94, 12.19], [7.406, 8.37, 10.016], [9.753, 3.099, 7.431], [6.716, 8.689, 13.992], [5.626, 4.54, 5.2], [3.855, 8.33, 7.514], [4.02, 8.399, 5.884], [4.667, 7.1, 5.148], [5.421, 1.825, 5.46], [1.115, 1.322, 7.64], [6.271, 1.899, 15.597], [2.792, 3.655, 7.475], [5.012, 0.698, 7.81], [2.661, 8.774, 8.536], [3.067, 4.83, 5.08], [6.552, 2.412, 13.153], [8.626, 5.834, 8.775], [1.744, 2.844, 16.17], [5.804, 2.962, 19.031], [2.305, 1.962, 22.919], [9.019, 9.722, 14.804], [6.03, 1.406, 17.64], [4.985, 0.259, 13.901], [7.554, 8.36, 22.492], [2.303, 5.774, 21.397], [0.554, 8.361, 22.495], [0.554, 3.11, 22.494], [7.554, 6.887, 21.104], [9.563, 1.966, 15.427], [0.553, 9.612, 20.91], [10.174, 4.927, 16.759], [0.555, 1.639, 21.104], [5.805, 7.215, 22.918], [0.555, 4.362, 20.911], [8.374, 8.684, 16.455], [9.302, 9.654, 22.865], [5.572, 0.243, 19.232], [2.371, 0.282, 19.221], [9.552, 0.384, 19.223], [9.303, 1.962, 22.918], [2.222, 5.762, 18.837], [4.055, 8.36, 22.495], [7.553, 1.637, 21.104], [3.358, 3.878, 15.745], [5.803, 5.774, 21.396], [3.989, 2.547, 17.34], [4.383, 5.185, 17.071], [5.855, 5.491, 19.261], [2.238, 5.513, 15.691], [2.304, 7.213, 22.92], [0.664, 0.289, 17.102], [5.803, 0.524, 21.394], [9.304, 7.213, 22.919], [7.655, 0.085, 17.108], [2.318, 3.284, 19.152], [4.052, 4.36, 20.913], [0.466, 9.49, 18.754], [7.553, 9.611, 20.908], [5.179, 9.189, 15.427], [4.052, 9.61, 20.911], [3.734, 7.957, 15.502], [2.301, 9.655, 22.868], [2.303, 0.525, 21.395], [0.554, 6.888, 21.105], [9.304, 0.525, 21.393], [5.804, 1.964, 22.919], [5.803, 4.406, 22.87], [7.505, 5.364, 17.105], [9.267, 5.252, 19.302], [7.554, 3.109, 22.495], [4.054, 1.638, 21.105], [0.114, 2.659, 18.242], [4.053, 6.886, 21.108], [7.552, 4.361, 20.911], [2.301, 4.405, 22.871], [7.482, 4.264, 18.859], [9.304, 5.774, 21.395], [2.912, 6.87, 17.083], [4.568, 10.383, 16.938], [9.632, 8.342, 17.903], [1.98, 1.812, 17.866], [4.174, 4.097, 18.847], [9.303, 4.403, 22.868], [6.469, 8.142, 16.596], [9.299, 1.313, 17.358], [5.804, 9.655, 22.867], [0.545, 4.552, 18.692], [4.012, 9.478, 18.766], [4.054, 3.109, 22.495], [7.259, 6.332, 12.815], [1.437, 2.62, 13.678], [5.923, 6.534, 17.568], [3.288, 3.811, 11.966], [8.848, 0.854, 10.89], [0.221, 3.591, 15.121], [6.513, 8.206, 11.346], [5.838, 9.869, 12.206], [9.042, 8.107, 12.776], [7.916, 2.656, 14.625], [0.688, 0.424, 14.27], [6.77, 3.045, 11.284], [2.119, 8.513, 18.001], [4.474, 7.652, 18.236], [7.837, 2.621, 17.764], [8.781, 6.958, 15.493]]}, "structure_after_r2SCAN": {"cell_angstrom": [10.5, 10.5, 28.0], "elements": "O O O O O Si O Si O O O O Si O Si O Si O Si O O O O Si O Si Si Si O Si O O O Si O Si Si O Si Si O O Si O O Si O Si O O O O O O O Si Si O O O O Si O O O O O O Si O O Si O O O O Hf O Hf Hf Hf Hf O O O O O O O Hf O O O O O O Hf O Hf Hf O O O O O O Hf O O O O Hf O Hf O O O Hf O Hf O O O O Hf O O O O O Hf Hf Hf O O Hf Hf O O Hf O Hf Hf Hf Sr O Mg O Mg Mg O Mg O Mg Sr Mg O O O O", "tags": "1110100010101001100111111110100100011111110100100011001110100000010000101121112222212122212111212212111121221121212122222211221222121111121121121111111111111111", "positions_angstrom": [[6.712, 9.522, 9.102], [2.692, 7.583, 9.6], [4.073, 4.644, 9.638], [7.817, 4.798, 7.846], [8.836, 2.886, 11.326], [1.522, 1.25, 6.095], [5.402, 3.393, 7.589], [4.64, 0.647, 6.226], [8.014, 10.477, 12.624], [2.52, 8.545, 5.275], [6.728, 1.559, 9.875], [1.077, 5.396, 6.576], [5.847, 0.425, 9.204], [9.558, 6.74, 7.807], [8.636, 4.002, 6.69], [9.529, 1.022, 9.152], [2.544, 7.654, 11.193], [3.071, 0.876, 5.981], [10.462, 2.067, 8.448], [5.772, 4.773, 11.625], [2.996, 9.173, 11.734], [7.52, 6.862, 9.388], [8.556, 4.032, 14.432], [10.063, 3.748, 10.679], [2.454, 1.414, 11.458], [10.16, 8.644, 11.47], [8.66, 4.967, 15.773], [1.106, 8.886, 5.992], [9.076, 8.764, 10.23], [4.436, 5.568, 5.594], [0.708, 10.421, 5.532], [0.536, 3.102, 9.559], [4.964, 9.688, 5.592], [10.241, 6.297, 6.388], [1.336, 2.779, 5.489], [8.39, 9.178, 13.502], [4.213, 4.974, 11.231], [4.775, 0.174, 10.564], [5.405, 1.432, 14.02], [3.137, 0.065, 10.822], [3.507, 6.426, 11.682], [9.374, 5.138, 10.074], [2.011, 4.146, 6.122], [10.58, 10.133, 11.887], [1.316, 8.785, 7.619], [4.153, 4.334, 8.073], [4.114, 2.339, 14.11], [5.995, 3.208, 6.064], [0.04, 7.7, 5.61], [4.352, 5.691, 7.214], [0.745, 3.913, 11.79], [0.927, 7.599, 11.455], [7.597, 3.036, 5.959], [9.241, 5.176, 5.72], [2.626, 10.182, 9.341], [2.025, 2.918, 12.16], [7.467, 8.368, 10.003], [9.753, 3.099, 7.431], [7.038, 8.474, 14.106], [5.626, 4.54, 5.2], [3.855, 8.33, 7.514], [4.02, 8.399, 5.884], [4.667, 7.1, 5.148], [5.421, 1.825, 5.46], [1.115, 1.322, 7.64], [6.306, 1.543, 15.369], [2.792, 3.655, 7.475], [5.012, 0.698, 7.81], [2.661, 8.774, 8.536], [3.067, 4.83, 5.08], [6.398, 1.991, 12.864], [8.626, 5.834, 8.775], [1.554, 2.444, 16.083], [5.715, 2.478, 18.731], [2.247, 1.406, 22.635], [9.334, 9.357, 14.818], [5.973, 0.931, 17.392], [5.041, -0.162, 13.752], [7.496, 7.803, 22.208], [2.245, 5.217, 21.112], [0.496, 7.804, 22.21], [0.497, 2.553, 22.21], [7.497, 6.33, 20.82], [9.565, 1.585, 15.163], [0.496, 9.055, 20.625], [10.032, 4.474, 16.526], [0.497, 1.082, 20.82], [5.747, 6.658, 22.634], [0.497, 3.805, 20.627], [8.297, 8.203, 16.212], [9.244, 9.097, 22.581], [5.517, -0.275, 18.95], [2.312, -0.269, 18.968], [9.488, -0.166, 18.918], [9.245, 1.406, 22.634], [2.174, 5.218, 18.535], [3.997, 7.803, 22.211], [7.495, 1.08, 20.82], [3.128, 3.396, 15.43], [5.746, 5.217, 21.112], [3.861, 2.047, 17.065], [4.253, 4.684, 16.733], [5.77, 4.97, 18.977], [2.052, 5.072, 15.41], [2.246, 6.656, 22.636], [0.648, -0.176, 16.859], [5.745, -0.032, 21.109], [9.246, 6.656, 22.635], [7.565, -0.404, 16.813], [2.252, 2.766, 18.971], [3.994, 3.803, 20.629], [0.402, 8.966, 18.467], [7.496, 9.054, 20.624], [5.198, 8.723, 15.227], [3.994, 9.053, 20.626], [3.789, 7.437, 15.219], [2.244, 9.098, 22.584], [2.245, -0.032, 21.11], [0.496, 6.331, 20.821], [9.246, -0.032, 21.109], [5.746, 1.407, 22.634], [5.745, 3.849, 22.586], [7.381, 4.84, 16.807], [9.197, 4.742, 19.031], [7.496, 2.552, 22.21], [3.996, 1.081, 20.821], [0.008, 2.133, 18.062], [3.996, 6.329, 20.824], [7.494, 3.804, 20.627], [2.243, 3.848, 22.587], [7.412, 3.758, 18.581], [9.246, 5.217, 21.111], [2.835, 6.387, 16.759], [4.504, 9.901, 16.668], [9.572, 7.807, 17.629], [1.919, 1.318, 17.691], [4.069, 3.61, 18.537], [9.246, 3.846, 22.583], [6.398, 7.633, 16.434], [9.252, 0.809, 17.05], [5.746, 9.098, 22.583], [0.468, 4.021, 18.424], [3.952, 8.962, 18.489], [3.996, 2.552, 22.211], [7.478, 6.189, 12.779], [1.584, 2.591, 13.676], [5.807, 6.013, 17.301], [3.329, 3.842, 11.986], [9.031, 0.79, 10.941], [0.131, 3.306, 14.948], [6.663, 8.288, 11.392], [6.087, 10.044, 12.064], [9.189, 8.002, 12.65], [7.951, 2.153, 14.208], [0.896, 0.206, 14.218], [6.765, 2.977, 11.194], [2.05, 8.029, 17.644], [4.368, 7.126, 18.0], [7.805, 2.078, 17.589], [8.655, 6.468, 15.187]]}, "run_times": ["melt and quench of 2 cells with the learned potential PET-MAD, 64 runs (160 atoms): 2,382 to 5,599 s each on 4 vCPUs (AMD EPYC, Intel Xeon).", "r²SCAN relaxation, 128 runs (160 atoms): 110 to 929 s each on 16 vCPUs (AMD EPYC, Intel Xeon).", "HSE06 single point, 4 runs (160 atoms): 426 to 671 s each on 16 vCPUs (AMD EPYC)."]}